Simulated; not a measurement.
{"formula": "Fr5KBr6", "space_group": "C2/m", "property": "electric field gradients and quadrupole couplings", "method": {"name": "r²SCAN+rVV10", "program": "dft", "known_error": "In our tests on 74 crystals, 83 quadrupole couplings of various elements lay typically 10% from the measured ones, and within 25% four times in five, though small ones can be far off."}, "notes": ["The gradients are for atoms at rest. Vzz is the tensor's principal value of largest size. A coupling is the size of eQVzz/h, for the isotope's tabulated quadrupole moment Q (Stone, IAEA, INDC(NDS)-0833, 2021). A site's number counts its element's sites in the structure's order.", "We haven't compared a gradient at Fr1, Fr2 and Fr3 with measurement, so the known error doesn't cover it.", "The values leave out spin–orbit coupling.", "The remaining notes are on the crystal's structure and ground state.", "Nearly all the compounds of Fr from which the hull is built are copies of like elements' compounds, so a missing competing phase is likelier than usual.", "The gap of a halide in r²SCAN+rVV10 is typically 25 to 35% too narrow, by our tests.", "With spin–orbit coupling a gap in r²SCAN+rVV10 is usually too narrow, so it needn't be nearer the real one than the gap without."], "structure": {"cell": {"a": 8.893, "b": 15.322, "c": 8.832, "beta": 109.54}, "sites": [["Fr", "2a", 0, 0, 0], ["Fr", "4g", 0, 0.3259, 0], ["Fr", "4h", 0, 0.1642, 0.5], ["K", "2d", 0, 0.5, 0.5], ["Br", "4i", 0.2712, 0, 0.7445], ["Br", "8j", 0.2327, 0.3443, 0.7344]], "relaxed_in": "r²SCAN+rVV10", "starting_structure": "a guess, made by putting other elements into another crystal's structure, with its cell estimated from like compounds, by learned potentials and a fit to DFT's volumes"}, "values": {"sites": {"Fr1": {"Vzz_1e21_V_per_m2": -12.5, "asymmetry": 0.34}, "Fr2": {"Vzz_1e21_V_per_m2": -5.92, "asymmetry": 0.67}, "Fr3": {"Vzz_1e21_V_per_m2": 6.97, "asymmetry": 0.28}, "K": {"Vzz_1e21_V_per_m2": 0.22, "asymmetry": 0.19, "isotope": "39K", "quadrupole_coupling_size_MHz": 0.326, "highest_NQR_line_MHz": 0.164}, "Br1": {"Vzz_1e21_V_per_m2": 1.87, "asymmetry": 0.52, "Vzz_axis": "along its bonds to Fr and K", "isotope": "79Br", "quadrupole_coupling_size_MHz": 14.0, "highest_NQR_line_MHz": 7.31}, "Br2": {"Vzz_1e21_V_per_m2": 1.83, "asymmetry": 0.37, "Vzz_axis": "along its bonds to Fr and K", "isotope": "79Br", "quadrupole_coupling_size_MHz": 13.7, "highest_NQR_line_MHz": 6.99}}}, "ground_state": {"method": "r²SCAN+rVV10", "program": "dft", "energy_above_hull_meV_per_atom": 57, "magnetic_order": "none"}, "notes_on_the_results": {"notes": ["By Löwdin's projections, Br1's p orbital along the axis of Vzz holds 1.93 electrons, and the two across it 1.93 each on average; Br2's p orbital along the axis of Vzz holds 1.93 electrons, and the two across it 1.93 each on average. These counts move charge from anions to cations, so they compare only between sites with like neighbours, and to about 0.03 electron. In our tests an imbalance of under 0.2 electron followed the gradient poorly."]}, "run_times": {"this_property": ["r²SCAN+rVV10 single point with electric field gradients (12 atoms, 80 k-points): 16 s on 16 vCPUs (Intel Xeon).", "r²SCAN+rVV10 single point (12 atoms, 80 k-points): 11 s on 16 vCPUs (AMD EPYC).", "Together these used 7.2 vCPU-minutes."]}}